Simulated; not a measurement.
{"formula": "HfTe2", "space_group": "P-3m1", "property": "sound speeds, the Debye temperature, and rough estimates of the thermal conductivity", "method": {"name": "Christoffel's equation for sound, starting from the crystal as relaxed in r²SCAN+rVV10", "program": "dft", "run_in": "r²SCAN+rVV10", "by_quantity": ["Debye temperature, longitudinal speed of sound, transverse speed of sound: r²SCAN+rVV10, from the elastic constants"], "in_general": "The elastic constants, from strained cells in the ground state's own method, give the speeds and the Debye temperature. Cahill's model gives the conductivity of a glass, and Slack's formula a rough one for the crystal, with no scattering calculated and the anharmonicity guessed from Poisson's ratio. In our test on 51 measured crystals, with r²SCAN's elastic constants, Slack's was typically off by a factor of 2.6, either way. The ground state's own program gives the stresses. Our own scripts fit the elastic constants to them, and apply the published formulas."}, "structure": {"cell": {"a": 3.977, "c": 6.758}, "sites": [["Hf", "1a", 0, 0, 0], ["Te", "2d", "1/3", "2/3", 0.2579]], "relaxed_in": "r²SCAN+rVV10", "starting_structure": "a calculated one from the Materials Project"}, "values": {"longitudinal_sound_speed_of_a_polycrystal_in_km/s": 2.67, "shear_sound_speed_of_a_polycrystal_in_km/s": 1.64, "Debye_mean_of_the_sound_speeds_in_km/s": 1.74, "highest_sound_speed_in_any_direction_in_km/s": 3.29, "lowest_sound_speed_in_any_direction_in_km/s": 1.28, "acoustic_impedance_of_a_polycrystal_in_MRayl": 20.8, "Debye_temperature_from_the_elastic_constants_in_K": 166, "least_lattice_thermal_conductivity_at_300_K_by_Cahill's_model_in_W/(m_K)": 0.33, "lattice_thermal_conductivity_at_300_K_by_Slack's_formula_in_W/(m_K)": null}, "notes_on_the_results": {"notes": ["Sound, from the elastic constants by the DFT code's r²SCAN+rVV10: in a polycrystal 2.67 km/s lengthwise and 1.64 in shear, from a bulk modulus of 27.6 GPa, a shear modulus of 21.0 GPa and a density of 7.78 g/cm³. Its acoustic impedance is 20.8 MRayl.", "The three waves' speeds in km/s are 3.28, 2.11 and 1.28 along a; 2.14, 1.31 and 1.31 along c. Over all directions they range from 1.28 to 3.29.", "Debye temperature: 166 K, from a mean speed of 1.74 km/s, which is over the single crystal's directions and weights the slowest waves most.", "Cahill's model gives 0.33 W/(m K) at 300 K for the conductivity that its lattice would have as a glass, which is roughly the least that it could have.", "In r²SCAN+rVV10 it is a metal, whose electrons carry and scatter heat, so Slack's estimate is left out."]}, "run_times": {"this_calculation": ["r²SCAN+rVV10 relaxation in a fixed cell for the elastic constants, 3 runs (3 atoms, 3,971 k-points): from 65 s to 84 s (both of those: 5 steps) on 16 vCPUs (AMD EPYC), summing to 3.7 min.", "r²SCAN+rVV10 relaxation in a fixed cell for the elastic constants (3 atoms, 3,971 k-points, 5 steps): 33 s on one H100 GPU.", "Together these used 59 vCPU-minutes and 33 s of an H100."]}}